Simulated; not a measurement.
{"formula": "Sr2Au4GaAl3", "space_group": "P-4m2", "property": "Mössbauer parameters", "of": {"nucleus": "197Au"}, "method": {"name": "r²SCAN", "program": "dft", "known_error": "Those of linear gold(I) were 11 to 38% too small, and those of square-planar gold(III) up to 1.9 mm/s off, most of all where the measured one is near zero."}, "notes": ["Spin–orbit coupling is left out, which can move the gradients at and beside Au. In our tests it moved some heavy elements' by next to nothing, and Bi's in Bi₂Se₃ by over half.", "The line was fitted to shifts from −1.47 to +2.45 mm/s, so one outside that range may be further off."], "caution": "Some of these results are doubtful; see the notes after them.", "structure": {"cell": {"a": 4.492, "c": 10.533}, "sites": [["Sr", "2g", 0, 0.5, 0.2514], ["Au", "1a", 0, 0, 0], ["Au", "1b", 0.5, 0.5, 0], ["Au", "2g", 0, 0.5, 0.6314], ["Ga", "1c", 0.5, 0.5, 0.5], ["Al", "1d", 0, 0, 0.5], ["Al", "2g", 0, 0.5, 0.8762]], "relaxed_in": "r²SCAN", "starting_structure": "a calculated one from the Alexandria database"}, "values": {"sites": {"Au1": {"isomer_shift_mm_per_s": null, "quadrupole_splitting_mm_per_s": 0.39, "Vzz_1e21_V_per_m2": 3.63, "asymmetry": 0, "Vzz_axis": "along c"}, "Au2": {"isomer_shift_mm_per_s": null, "quadrupole_splitting_mm_per_s": 0.3, "Vzz_1e21_V_per_m2": 2.82, "asymmetry": 0, "Vzz_axis": "along c"}, "Au3": {"isomer_shift_mm_per_s": null, "quadrupole_splitting_mm_per_s": null}}}, "ground_state": {"method": "r²SCAN", "program": "dft", "energy_above_hull_meV_per_atom": 14, "magnetic_order": "none"}, "notes_on_the_results": {"notes": ["The parameters are for atoms at rest. Velocities are for the γ ray of 77.3 keV. The splitting has the sign of eQVzz, for the ground level's tabulated quadrupole moment Q of +547 mb (Stone, IAEA, INDC(NDS)-0833, 2021). A site's number counts its element's sites in the structure's order.", "At Au1 the isomer shift comes out as +4.60 mm/s.", "At Au1, a coarser mesh of k-points changes the quadrupole splitting by 0.03 mm/s.", "At Au2 the isomer shift comes out as +4.61 mm/s.", "At Au2, a coarser mesh of k-points changes the quadrupole splitting by 0.04 mm/s.", "At Au3 the isomer shift comes out as +5.28 mm/s.", "At Au3 the calculation gives a quadrupole splitting of −0.03 mm/s, from Vzz = −0.27 at right angles to c and η = 0.65 (a coarser mesh of k-points changes it by 0.04 mm/s), with Vzz in 10²¹ V/m². The mesh changes the quadrupole splitting by more than its size, so it isn't given as a value.", "By Löwdin's projections in the DFT code, Au1's d orbitals hold 9.61 electrons, and dxy + dx²−y² − (dxz + dyz)/2 − dz² is 0.00, with z along the axis of Vzz; Au2's d orbitals hold 9.61 electrons, and dxy + dx²−y² − (dxz + dyz)/2 − dz² is 0.00, with z along the axis of Vzz; Au3's d orbitals hold 9.56 electrons, and dxy + dx²−y² − (dxz + dyz)/2 − dz² is +0.01, with z along the axis of Vzz. These counts move charge from anions to cations, so they compare only between sites with like neighbours, and to about 0.03 electron. A positive imbalance makes Vzz more positive, but uneven p orbitals, which aren't counted, often outweigh it.", "The isomer shift is against a source in Pt, from the density at the nucleus by a straight line that is fitted to the measured shifts of 12 sites. It misses those by nearly a fifth of their range, so the shift isn't given as a value."]}, "run_times": {"this_property": ["r²SCAN single point with electric field gradients (10 atoms, 1,960 k-points): 65 s on 4 vCPUs (AMD EPYC).", "r²SCAN single point with electric field gradients on a coarser k-mesh as a check (10 atoms, 864 k-points): 78 s on 4 vCPUs (Intel Xeon).", "r²SCAN single point (10 atoms, 432 k-points): 39 s on 4 vCPUs (AMD EPYC).", "Together these used 12 vCPU-minutes."]}}